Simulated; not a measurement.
{"formula": "HfPdAuZn", "space_group": "F-43m", "property": "Bader charges", "method": {"name": "r²SCAN, with Bader's analysis of the density", "program": "our DFT code", "known_error": "In our tests on over 100 crystals, our DFT code's and VASP's mean charges of an element differed by 0.01 e in the median, and by about 0.3 e at most, in perchlorates, where our DFT code's match a calculation with all the electrons."}, "notes": ["A Bader charge is not an oxidation state: in a salt it's usually smaller, and in an alloy it also counts how the atoms share the space.", "Our own script averages the atoms' charges, and gives any maximum of the density on a bond between two like atoms of a non-metal or metalloid to those atoms.", "Electrons between the atoms, as in an electride, count as an atom's unless the density has a maximum there.", "The values leave out spin–orbit coupling."], "values": {"mean_charges_e": {"Hf": 1.84, "Pd": -0.92, "Au": -1.23, "Zn": 0.31}, "mean_basin_volumes_Å3": {"Hf": 12.9, "Pd": 19.3, "Au": 21.9, "Zn": 12.9}}, "structure": {"cell": {"a": 6.447}, "sites": [["Hf", "4a", 0, 0, 0], ["Pd", "4c", 0.25, 0.25, 0.25], ["Au", "4d", 0.75, 0.75, 0.75], ["Zn", "4b", 0.5, 0.5, 0.5]], "relaxed_in": "r²SCAN", "starting_structure": "a calculated one from the Alexandria database"}, "ground_state": {"method": "r²SCAN", "program": "our DFT code", "energy_above_hull_meV_per_atom": 78, "magnetic_order": "none"}, "run_times": {"this_property": ["Our DFT code, r²SCAN single point with Bader charges (4 atoms, 15×15×15 k-mesh): 19 s on 4 vCPUs (AMD EPYC)."]}}